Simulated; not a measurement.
{"formula": "Ag2MgSnTe4", "space_group": "I-42m", "property": "relaxed structure and formation energy", "method": {"name": "r²SCAN+rVV10", "program": "dft", "known_error": "On compounds with a large volume per atom in our tests, it missed measured formation enthalpies by 0.06 eV per atom and volumes by 1.7% on average. Its competing phases and elements may have used any of our builds. Put on one zero, their energies agreed within 0.13 meV per atom in nine of ten, but about one magnetic run in fifty ended in another state."}, "notes": ["A learned potential took the relaxation's first steps, and DFT finished it. No distortion of lower symmetry was looked for, except any that an order of spins or orbitals brings, so the crystal may be unstable against one.", "The values with spin–orbit coupling rest on a further run, with no atom moved. All the others leave it out.", "The hull is built from a list of measured and predicted phases of these elements, in the same method. Most of those were relaxed by a learned potential and then loosely by DFT, which in a few left the potential's cell as it was.", "In our tests the cohesive energies of 22 transition metals missed by 0.4 eV per atom on average, and a compound carries its elements' errors in proportion.", "The formation energy is relative to fcc Ag, hcp Mg, grey Sn and trigonal Te.", "Its two gaps alone don't show whether spin–orbit coupling has inverted the bands.", "r²SCAN+rVV10 puts Cu's and Ag's filled d levels too high, so such a compound's gap is typically 0.6 to 1.1 eV too narrow, and can close.", "With spin–orbit coupling a gap in r²SCAN+rVV10 is usually too narrow, unless the bands are inverted, so it needn't be nearer the real one than the gap without."], "caution": "Some of these results are doubtful; see the notes after them.", "structure": {"cell": {"a": 6.396, "c": 12.93}, "sites": [["Ag", "4d", 0, 0.5, 0.25], ["Mg", "2a", 0, 0, 0], ["Sn", "2b", 0, 0, 0.5], ["Te", "8i", 0.2478, 0.2478, 0.3726]], "relaxed_in": "r²SCAN+rVV10", "before_relaxation": {"source": "a calculated one, made by putting other elements into a structure from the Materials Project or the Crystallography Open Database and relaxing it with the learned potential PET-OMat", "space_group": "I-42m", "cell": {"a": 6.478, "c": 13.106}, "sites": [["Ag", "4d", 0, 0.5, 0.25], ["Mg", "2a", 0, 0, 0], ["Sn", "2b", 0, 0, 0.5], ["Te", "8i", 0.2486, 0.2486, 0.3721]]}}, "values": {"formation_energy_eV_per_atom": -0.34, "energy_above_hull_meV_per_atom": 42, "cohesive_energy_eV_per_atom": 3.04, "band_gap_eV": 0.4, "gap_is_direct": true, "least_direct_gap_eV": 0.4, "density_g_per_cm3": 5.46, "volume_Å3_per_atom": 33.06, "magnetic_order": "none", "formation_energy_with_spin_orbit_eV_per_atom": -0.334, "band_gap_with_spin_orbit_eV": 0.22, "least_direct_gap_with_spin_orbit_eV": 0.22, "dimensions_of_bonding": 3, "is_polar": false, "nearest_neighbours_Å": {"Ag–Te": 2.76, "Sn–Te": 2.78, "Mg–Te": 2.81}, "neighbours": {"Ag": "4 Te at 2.76 Å [AgTe₄ tetrahedron]", "Mg": "4 Te at 2.81 Å [MgTe₄ tetrahedron]", "Sn": "4 Te at 2.78 Å [SnTe₄ tetrahedron]", "Te": "2 Ag at 2.76 Å, 1 Sn at 2.78 Å and 1 Mg at 2.81 Å"}, "lowest_mixture_of_other_formulas": [{"formula": "AgSnTe2", "space_group": "R-3m", "share_of_atoms": 0.5, "formation_energy_eV_per_atom": -0.208, "structure_is_by_analogy": true}, {"formula": "Ag2Te", "space_group": "P2_1/c", "share_of_atoms": 0.188, "formation_energy_eV_per_atom": -0.081, "structure_is_from": "the Materials Project"}, {"formula": "MgTe2", "space_group": "Pa-3", "share_of_atoms": 0.188, "formation_energy_eV_per_atom": -0.716, "structure_is_from": "the Materials Project"}, {"formula": "MgTe", "space_group": "P6_3mc", "share_of_atoms": 0.125, "formation_energy_eV_per_atom": -1.029, "structure_is_from": "the Materials Project"}], "energy_above_that_mixture_meV_per_atom": 42}, "notes_on_the_results": {"notes": ["With a gap as narrow as this crystal's, r²SCAN+rVV10 can put the wrong valley lowest, as it does in Ge.", "Through its 4 Te, Ag shares corners with 4 Ag (Ag–Te–Ag 110°), 4 Mg and 4 Sn. Through its 4 Te, Mg shares corners with 8 Ag and 4 Sn. Through its 4 Te, Sn shares corners with 8 Ag and 4 Mg.", "Another structure of this formula, one from Alexandria in space group I-4, lies 8 meV per atom below the crystal. That structure has a formation energy of −0.347 eV per atom and 33.1 Å³ per atom, and is listed with 8 atoms in its primitive cell. On its own mesh of k-points, that structure's gap is 0.7 eV in r²SCAN+rVV10 (a full calculation, which looks between those k-points, may find it up to 1 eV narrower, or closed).", "No moments survive from a start with parallel spins.", "The band gap is direct, at Γ."]}, "run_times": {"relaxation_and_ground_state": ["The learned potential PET-MAD, first guess at the structure, which DFT may not use (8 atoms): 12 s on 4 vCPUs (Intel Xeon).", "r²SCAN+rVV10 single point, 4 runs (8 atoms): from 6 s (75 k-points) to 14 s (32 k-points, spin-polarised) on 4 vCPUs, summing to 38 s.", "r²SCAN+rVV10 relaxation (8 atoms, 75 k-points, 5 steps): 13 s on 4 vCPUs (AMD EPYC 9R45).", "r²SCAN+rVV10 single point with band energies (8 atoms, 5×5×5 k-mesh, bands at 61 k-points): 7 s on 16 vCPUs (AMD EPYC).", "r²SCAN+rVV10 single point with band energies (8 atoms, 5×5×5 k-mesh, bands at 3 k-points): 9 s on 4 vCPUs (Intel Xeon 6975P-C).", "r²SCAN+rVV10+SOC single point with band energies (8 atoms, 75 k-points, bands at 9 k-points): 34 s on 4 vCPUs (Intel Xeon 6975P-C).", "r²SCAN+rVV10+SOC single point with band energies (8 atoms, 75 k-points, with a search for the band edges over many further k-points): 10 s on 16 vCPUs (AMD EPYC).", "Together these used 12 vCPU-minutes."]}}